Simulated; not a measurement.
{"formula": "Sb2AsSe2", "space_group": "C2/m", "property": "orbital make-up of the electronic states", "method": {"name": "r²SCAN+rVV10, with Löwdin's projections of the states", "program": "our DFT code", "known_error": "In our tests on 61 crystals, our DFT code and VASP agreed within 0.05 eV on a centre and 1 point on a share nine times in ten, but another choice of orbitals often changes a share by 10 to 60% of itself, and typically moves a centre by 0.1 eV, or by 0.3 for an early metal's d and 0.7 for a metal's p."}, "notes": ["Our DFT code projects the states on free atoms' orbitals, made orthogonal by Löwdin's method, and our own script averages over energy, so counts and shares are approximate.", "A shell's centre is the mean energy of the middle 80% of its filled states, over all its element's atoms, and its marks are the means around their 10% and 90% points. Its count includes its share of the bonds, so a formally empty shell has one too.", "Energies are from the valence-band top, and states are counted down to −17 eV. A shell may have gaps between its marks, so its centre is a mean and needn't be a level. Weight in a distant band can pull a mark far out, and the centre too.", "The shares of the highest filled and the lowest empty state are means over any states that are degenerate with them. Those within 0.3 eV can differ, since a flatter band nearby can outweigh that state.", "The rest of the states lies in shells that aren't named, such as most elements' outer s, or in no orbital, as between the atoms.", "These states are calculated without spin–orbit coupling, which would split Sb 5p and Se 4p, and could mix or swap the make-up of the band edges.", "The remaining notes are on the crystal's structure and ground state.", "The ground state's two gaps alone don't show whether spin–orbit coupling has inverted the bands."], "caution": "The crystal's structure or ground state is in some doubt; see the notes after the results.", "values": {"filled_shells": {"Sb 5s": {"electrons_per_atom": 1.8, "centre_eV": -8.83, "lower_mark_eV": -13.0, "upper_mark_eV": -2.4}, "Sb 5p": {"electrons_per_atom": 2.7, "centre_eV": null, "lower_mark_eV": null, "upper_mark_eV": -1.4}, "As 4s": {"electrons_per_atom": 1.8, "centre_eV": -10.68, "lower_mark_eV": -13.1, "upper_mark_eV": -4.8}, "As 4p": {"electrons_per_atom": 3.3, "centre_eV": -3.19, "lower_mark_eV": null, "upper_mark_eV": -1.1}, "Se 4p": {"electrons_per_atom": 4.5, "centre_eV": -3.07, "lower_mark_eV": -6.6, "upper_mark_eV": -1.1}}, "shares_within_0.3_eV_of_the_valence_band_top_percent": {"Sb 5p": 40, "As 4p": 25, "Se 4p": 21, "Sb 5s": 7, "As 4s": 3, "the rest": 2}, "shares_within_0.3_eV_of_the_conduction_band_bottom_percent": {"Sb 5p": 51, "Se 4p": 21, "Sb 5s": 9, "As 4p": 8, "As 4s": 2, "the rest": 9}, "shares_of_the_highest_filled_state_percent": {"Sb 5p": 57, "As 4p": 17, "Se 4p": 14, "Sb 5s": 5, "As 4s": 4, "the rest": 3}, "shares_of_the_lowest_empty_state_percent": {"Sb 5p": 52, "Se 4p": 17, "As 4p": 9, "Sb 5s": 8, "As 4s": 4, "the rest": 9}}, "structure": {"cell": {"a": 11.145, "b": 4.035, "c": 12.979, "beta": 114.29}, "sites": [["Sb", "4i", 0.0875, 0, 0.3982], ["Sb", "4i", 0.288, 0, 0.837], ["As", "4i", 0.1145, 0, 0.0116], ["Se", "4i", 0.328, 0, 0.4208], ["Se", "4i", 0.4804, 0, 0.77]], "relaxed_in": "r²SCAN+rVV10", "starting_structure": "a calculated one, made by putting other elements into a structure from the Materials Project or the Crystallography Open Database and relaxing it with the learned potential PET-OMat"}, "ground_state": {"method": "r²SCAN+rVV10", "program": "our DFT code", "energy_above_hull_meV_per_atom": 0, "magnetic_order": "none"}, "notes_on_the_results": {"notes": ["Part of Sb 5p lies far down, among the s bands, which pull its lower mark down to −10.4 eV, and can pull its centre too, which comes out at −3.90 eV, so neither is given as a value.", "Part of As 4p lies far down, among the s bands, which pull its lower mark down to −8.2 eV, so that isn't given as a value.", "The remaining notes are on the crystal's structure and ground state.", "In r²SCAN+rVV10, a gap as narrow as this crystal's is often half the real one, or less."]}, "run_times": {"this_property": ["Our DFT code, r²SCAN+rVV10 single point with density of states (10 atoms, 8×8×8 k-mesh, 15×15×15 k-mesh for the density of states): 2.4 min on 16 vCPUs (AMD EPYC)."]}}